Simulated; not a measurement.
{"material": "Pd(111) on ZnF₂(100) (rutile structure)", "family": "metal films on oxides and halides", "design": {"metal": "Pd(111)", "substrate": "ZnF2(100)"}, "interface": "Pd(111) on ZnF₂(100) (rutile structure)", "metal_structure": "fcc", "model": "A clean film on a clean face, at 0 K. It is strained to a common cell with at least six of its atoms to a layer, and never to a smaller one or a multiple of that, even where the two lattices match, so it usually meets the face at many different sites. The work of adhesion is the work to part them, or twice the metal's surface energy if that is less. The contact angle follows from it by the Young–Dupré equation.", "method": "r²SCAN+rVV10 with PAW at 450 eV, in the DFT code. The learned potential PET-MAD searched for the face's reconstruction and the film's placing, and DFT relaxed the lowest that it found, with the ceramic's lower half held and the film's outer layers rigid. There is no dipole correction. Each material's crystal and surface energy, and an insulator's band edges, were calculated once beforehand, and aren't among this design's timed runs.", "check_against_measurements": {"summary": "The work of adhesion was compared with published wetting, mostly read at second hand (Harding 1970, Ogino 1973, Li 1992, Gladkikh 2015, and others). Nearly all is of liquid drops, whose works were divided by 0.78, the median ratio of the liquids' measured tensions to the calculated surface energies. On 46 pairs, changes were 0.73 J/m² off, against 0.84 for predicting none, but changes of substrate alone were no better than predicting none, and Fe, Co and Ni on silica came out about 1 J/m² too low. So the least change is supported only for a change of metal. A single contact angle, fitted to all pairs, does better, at 0.60. Pairs that reacted in the laboratory were left out, though some are allowed here, such as Ti on MgO. The angle was not scored, and the height and the barrier are unchecked. Three pairs that were found later, on Y₂O₃ and BaTiO₃, were missed by 0.4 to 0.6 J/m², and leave those figures nearly as they are. Only 16 of the listed crystals were compared, so the rest are unchecked, as are films of Sb, Bi and compounds.", "properties": {"work of adhesion": {"bar": "missed, with an error in a change of 0.73 J/m² where at most 0.45 was allowed, and 73% of signs right where 80% were needed", "least_change_taken_as_resolved": "0.8 J/m²"}}, "failed": {"a work of adhesion's change between two substrates": "an error in a change of 0.68 J/m², against a bar of 0.45 and 0.60 for predicting no change"}}, "work_of_adhesion_J_per_m2": 0.58, "work_to_part_J_per_m2": 0.58, "work_to_part_before_sides_relax_J_per_m2": 0.9, "work_to_part_by_PET_MAD_J_per_m2": 0.38, "given_back_as_sides_relax_J_per_m2": {"film": 0.02, "ceramic": 0.3}, "contact_angle_degrees": 134, "metal_surface_energy_J_per_m2": 1.89, "ceramic_surface_energy_mean_of_both_faces_J_per_m2": 0.8, "first_layer_above_highest_ceramic_atom_angstrom": 2.15, "first_layer_to_nearest_ceramic_atom": {"Pd–F": {"least_angstrom": 2.23, "mean_angstrom": 2.79, "film_atoms": 14, "film_atoms_near_the_least": 6, "near_means_within_angstrom": 0.35}, "Pd–Zn": {"least_angstrom": 2.84, "mean_angstrom": 3.13, "film_atoms": 14, "film_atoms_near_the_least": 9, "near_means_within_angstrom": 0.35}}, "in_the_top_angstrom_of_a_cell_of_the_bare_face": "1 F and 1 Zn", "area_angstrom2": 87.6, "film_principal_strains": [-0.0175, -0.0287], "angle_as_laid_between_film_shortest_in_plane_bond_and_face_shortest_repeat_degrees": 0.0, "k_mesh": [5, 2, 1], "electron_barrier_with_HSE06_edges_eV": 2.05, "ceramic_HSE06_gap_on_its_mesh_eV": 6.19, "barrier_range_over_the_middle_atoms_eV": 0.28, "barrier_definition": "The bulk's HSE06 conduction edge, lined up on the electrostatic potential at the slab's middle atoms, less the slab's r²SCAN+rVV10 Fermi level. The range is the span of those atoms' line-ups. That span is between single sites of a thin, relaxed slab, and isn't the mean's error. In 173 test designs the innermost atoms alone moved the mean by at most about 0.25 eV.", "bulk_HSE06_and_r2SCAN_edges_seconds_on_16_CPUs": 20, "crystals": ["ZnF₂ is indexed in P42/mnm, with a = 4.683 Å, c = 3.118 Å, as DFT relaxed it. It started from the Crystallography Open Database's entry 2103615, which PET-MAD relaxed first."], "structure_relaxed_by_PET_MAD": {"cell_angstrom": [[-4.683, 0.0, 0.0], [0.0, -18.71, 0.0], [0.0, 0.0, 29.253]], "elements": ["F", "F", "F", "F", "F", "F", "Zn", "Zn", "Zn", "Zn", "Zn", "Zn", "F", "F", "F", "F", "F", "F", "F", "F", "F", "F", "F", "F", "Zn", "Zn", "Zn", "Zn", "Zn", "Zn", "F", "F", "F", "F", "F", "F", "F", "F", "F", "F", "F", "F", "Zn", "Zn", "Zn", "Zn", "Zn", "Zn", "F", "F", "F", "F", "F", "F", "F", "F", "F", "F", "F", "F", "Zn", "Zn", "Zn", "Zn", "Zn", "Zn", "F", "F", "F", "F", "F", "F", "Pd", "Pd", "Pd", "Pd", "Pd", "Pd", "Pd", "Pd", "Pd", "Pd", "Pd", "Pd", "Pd", "Pd", "Pd", "Pd", "Pd", "Pd", "Pd", "Pd", "Pd", "Pd", "Pd", "Pd", "Pd", "Pd", "Pd", "Pd", "Pd", "Pd", "Pd", "Pd", "Pd", "Pd", "Pd", "Pd", "Pd", "Pd", "Pd", "Pd", "Pd", "Pd", "Pd", "Pd", "Pd", "Pd", "Pd", "Pd", "Pd", "Pd", "Pd", "Pd", "Pd", "Pd", "Pd", "Pd"], "positions_angstrom": [[-2.964, -15.595, 5.5], [-2.964, -12.477, 5.5], [-2.964, -9.359, 5.5], [-2.964, -6.24, 5.5], [-2.964, -3.122, 5.5], [-2.964, -0.004, 5.5], [-2.39, -14.036, 6.48], [-2.39, -10.918, 6.48], [-2.39, -7.799, 6.48], [-2.39, -4.681, 6.48], [-2.39, -1.563, 6.48], [-2.39, -17.154, 6.48], [-1.305, -15.593, 7.346], [-1.305, -12.475, 7.346], [-1.305, -9.356, 7.346], [-1.305, -6.238, 7.346], [-1.305, -3.12, 7.346], [-1.305, -0.001, 7.346], [-3.711, -14.034, 7.964], [-3.711, -10.915, 7.964], [-3.711, -7.797, 7.964], [-3.711, -4.678, 7.964], [-3.711, -1.56, 7.964], [-3.711, -17.152, 7.964], [-0.002, -15.592, 8.852], [-0.002, -12.474, 8.852], [-0.002, -9.356, 8.852], [-0.002, -6.237, 8.852], [-0.002, -3.119, 8.852], [-0.002, -0.0, 8.852], [-0.923, -14.033, 9.776], [-0.923, -10.914, 9.776], [-0.923, -7.796, 9.776], [-0.923, -4.678, 9.776], [-0.923, -1.559, 9.776], [-0.923, -17.151, 9.776], [-3.316, -15.591, 10.387], [-3.318, -12.475, 10.388], [-3.323, -9.355, 10.392], [-3.324, -6.237, 10.393], [-3.324, -3.118, 10.392], [-3.321, 0.001, 10.39], [-2.326, -14.032, 11.213], [-2.327, -10.916, 11.206], [-2.325, -7.795, 11.202], [-2.325, -4.677, 11.201], [-2.327, -1.556, 11.202], [-2.327, -17.148, 11.21], [-1.344, -15.593, 12.11], [-1.344, -12.468, 12.108], [-1.344, -9.35, 12.099], [-1.341, -6.235, 12.097], [-1.344, -3.12, 12.097], [-1.345, -0.005, 12.103], [-3.592, -14.034, 12.828], [-3.591, -10.918, 12.826], [-3.583, -7.795, 12.83], [-3.582, -4.677, 12.829], [-3.588, -1.556, 12.828], [-3.592, -17.145, 12.826], [-0.01, -15.594, 13.575], [-0.005, -12.464, 13.569], [0.003, -9.342, 13.553], [0.008, -6.233, 13.554], [0.004, -3.126, 13.551], [-0.001, -0.012, 13.559], [-0.778, -14.019, 14.504], [-0.776, -10.875, 14.505], [-0.781, -7.775, 14.496], [-0.781, -4.686, 14.495], [-0.781, -1.595, 14.499], [-0.776, -17.184, 14.505], [-8.013, -11.482, 16.883], [-5.679, -10.154, 16.888], [-8.009, -14.146, 16.883], [-5.67, -12.82, 16.915], [-8.008, -16.809, 16.888], [-5.667, -15.476, 16.927], [-8.015, -19.478, 16.877], [-5.672, -18.136, 16.902], [-8.026, -22.156, 16.866], [-5.683, -20.81, 16.883], [-8.029, -24.838, 16.866], [-5.692, -23.496, 16.884], [-8.022, -27.518, 16.87], [-5.689, -26.184, 16.882], [-4.858, -11.468, 19.214], [-7.2, -10.127, 19.202], [-4.856, -14.14, 19.223], [-7.202, -12.801, 19.212], [-4.857, -16.813, 19.221], [-7.203, -15.477, 19.215], [-4.858, -19.484, 19.208], [-7.201, -18.154, 19.208], [-4.86, -22.157, 19.201], [-7.2, -20.826, 19.199], [-4.861, -24.832, 19.2], [-7.201, -23.496, 19.197], [-4.859, -27.507, 19.202], [-7.2, -26.166, 19.198], [-6.395, -11.463, 21.506], [-4.054, -10.126, 21.506], [-6.395, -14.136, 21.506], [-4.054, -12.799, 21.506], [-6.395, -16.809, 21.506], [-4.054, -15.472, 21.506], [-6.395, -19.482, 21.506], [-4.054, -18.145, 21.506], [-6.395, -22.154, 21.506], [-4.054, -20.818, 21.506], [-6.395, -24.827, 21.506], [-4.054, -23.491, 21.506], [-6.395, -27.5, 21.506], [-4.054, -26.164, 21.506], [-7.956, -11.463, 23.753], [-5.615, -10.126, 23.753], [-7.956, -14.136, 23.753], [-5.615, -12.799, 23.753], [-7.956, -16.809, 23.753], [-5.615, -15.472, 23.753], [-7.956, -19.482, 23.753], [-5.615, -18.145, 23.753], [-7.956, -22.154, 23.753], [-5.615, -20.818, 23.753], [-7.956, -24.827, 23.753], [-5.615, -23.491, 23.753], [-7.956, -27.5, 23.753], [-5.615, -26.164, 23.753]]}, "structure_relaxed_by_DFT": {"cell_angstrom": [[-4.683, 0.0, 0.0], [0.0, -18.71, 0.0], [0.0, 0.0, 29.253]], "elements": ["F", "F", "F", "F", "F", "F", "Zn", "Zn", "Zn", "Zn", "Zn", "Zn", "F", "F", "F", "F", "F", "F", "F", "F", "F", "F", "F", "F", "Zn", "Zn", "Zn", "Zn", "Zn", "Zn", "F", "F", "F", "F", "F", "F", "F", "F", "F", "F", "F", "F", "Zn", "Zn", "Zn", "Zn", "Zn", "Zn", "F", "F", "F", "F", "F", "F", "F", "F", "F", "F", "F", "F", "Zn", "Zn", "Zn", "Zn", "Zn", "Zn", "F", "F", "F", "F", "F", "F", "Pd", "Pd", "Pd", "Pd", "Pd", "Pd", "Pd", "Pd", "Pd", "Pd", "Pd", "Pd", "Pd", "Pd", "Pd", "Pd", "Pd", "Pd", "Pd", "Pd", "Pd", "Pd", "Pd", "Pd", "Pd", "Pd", "Pd", "Pd", "Pd", "Pd", "Pd", "Pd", "Pd", "Pd", "Pd", "Pd", "Pd", "Pd", "Pd", "Pd", "Pd", "Pd", "Pd", "Pd", "Pd", "Pd", "Pd", "Pd", "Pd", "Pd", "Pd", "Pd", "Pd", "Pd", "Pd", "Pd"], "positions_angstrom": [[-2.964, -15.595, 5.5], [-2.964, -12.477, 5.5], [-2.964, -9.359, 5.5], [-2.964, -6.24, 5.5], [-2.964, -3.122, 5.5], [-2.964, -0.004, 5.5], [-2.39, -14.036, 6.48], [-2.39, -10.918, 6.48], [-2.39, -7.799, 6.48], [-2.39, -4.681, 6.48], [-2.39, -1.563, 6.48], [-2.39, -17.154, 6.48], [-1.305, -15.593, 7.346], [-1.305, -12.475, 7.346], [-1.305, -9.356, 7.346], [-1.305, -6.238, 7.346], [-1.305, -3.12, 7.346], [-1.305, -0.001, 7.346], [-3.711, -14.034, 7.964], [-3.711, -10.915, 7.964], [-3.711, -7.797, 7.964], [-3.711, -4.678, 7.964], [-3.711, -1.56, 7.964], [-3.711, -17.152, 7.964], [-0.002, -15.592, 8.852], [-0.002, -12.474, 8.852], [-0.002, -9.356, 8.852], [-0.002, -6.237, 8.852], [-0.002, -3.119, 8.852], [-0.002, -0.0, 8.852], [-0.923, -14.033, 9.776], [-0.923, -10.914, 9.776], [-0.923, -7.796, 9.776], [-0.923, -4.678, 9.776], [-0.923, -1.559, 9.776], [-0.923, -17.151, 9.776], [-3.303, -15.593, 10.351], [-3.303, -12.472, 10.352], [-3.298, -9.351, 10.351], [-3.293, -6.236, 10.35], [-3.295, -3.123, 10.35], [-3.302, -0.005, 10.352], [-2.321, -14.031, 11.231], [-2.315, -10.904, 11.23], [-2.303, -7.788, 11.236], [-2.299, -4.681, 11.24], [-2.308, -1.571, 11.233], [-2.319, -17.158, 11.23], [-1.286, -15.594, 11.997], [-1.283, -12.469, 11.994], [-1.269, -9.351, 11.998], [-1.258, -6.236, 12.004], [-1.261, -3.122, 12.003], [-1.276, -0.006, 11.994], [-3.59, -14.035, 12.824], [-3.59, -10.918, 12.817], [-3.591, -7.797, 12.811], [-3.592, -4.678, 12.809], [-3.59, -1.558, 12.814], [-3.59, -17.147, 12.823], [-0.015, -15.598, 13.561], [-0.005, -12.462, 13.555], [0.019, -9.339, 13.574], [0.035, -6.233, 13.598], [0.03, -3.133, 13.593], [0.008, -0.019, 13.559], [-1.058, -14.022, 14.178], [-1.067, -10.884, 14.169], [-1.088, -7.779, 14.155], [-1.095, -4.686, 14.151], [-1.078, -1.586, 14.162], [-1.063, -17.182, 14.174], [-8.2, -11.482, 16.294], [-5.878, -10.147, 16.383], [-8.183, -14.143, 16.319], [-5.851, -12.814, 16.404], [-8.189, -16.801, 16.309], [-5.846, -15.472, 16.411], [-8.216, -19.467, 16.273], [-5.863, -18.132, 16.391], [-8.247, -22.147, 16.236], [-5.895, -20.807, 16.377], [-8.255, -24.835, 16.229], [-5.917, -23.491, 16.373], [-8.232, -27.519, 16.253], [-5.909, -26.177, 16.374], [-5.009, -11.467, 18.661], [-7.364, -10.121, 18.638], [-5.002, -14.139, 18.674], [-7.357, -12.797, 18.653], [-5.005, -16.812, 18.669], [-7.355, -15.478, 18.657], [-5.014, -19.483, 18.651], [-7.36, -18.157, 18.645], [-5.022, -22.156, 18.638], [-7.368, -20.829, 18.632], [-5.024, -24.832, 18.636], [-7.374, -23.496, 18.626], [-5.019, -27.506, 18.643], [-7.372, -26.162, 18.628], [-6.529, -11.466, 20.942], [-4.187, -10.13, 20.942], [-6.529, -14.139, 20.942], [-4.187, -12.803, 20.942], [-6.529, -16.812, 20.942], [-4.187, -15.476, 20.942], [-6.529, -19.485, 20.942], [-4.187, -18.148, 20.942], [-6.529, -22.158, 20.942], [-4.187, -20.821, 20.942], [-6.529, -24.831, 20.942], [-4.187, -23.494, 20.942], [-6.529, -27.504, 20.942], [-4.187, -26.167, 20.942], [-8.09, -11.466, 23.189], [-5.748, -10.13, 23.189], [-8.09, -14.139, 23.189], [-5.748, -12.803, 23.189], [-8.09, -16.812, 23.189], [-5.748, -15.476, 23.189], [-8.09, -19.485, 23.189], [-5.748, -18.148, 23.189], [-8.09, -22.158, 23.189], [-5.748, -20.821, 23.189], [-8.09, -24.831, 23.189], [-5.748, -23.494, 23.189], [-8.09, -27.504, 23.189], [-5.748, -26.167, 23.189]]}, "run_times": ["search of a film's placings with PET-MAD (128 atoms): 77 s on 16 vCPUs (AMD EPYC).", "r²SCAN+rVV10 relaxation of a slab, 5 runs (56 to 128 atoms): 36 to 1,041 s each on 16 vCPUs (AMD EPYC).", "r²SCAN+rVV10 levels of a slab (128 atoms): 102 s on 16 vCPUs (AMD EPYC)."]}